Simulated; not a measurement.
{"subject": "a clean grain boundary", "material": "Al (fcc)", "boundary": "Σ3 (552)/(112)[1-10] asymmetric tilt boundary", "method": "Plane-wave PAW DFT in our DFT code, at 0 K, without vibrations or spin–orbit coupling. The cell is a periodic bicrystal of 129 atoms, with two equivalent boundaries about 18 Å apart. r²SCAN relaxed its atoms (to 0.01 eV/Å, from a shaken start in place of the program's test for saddles) and its third vector, with the other two held at r²SCAN's bulk lattice. The boundary's energy is the bicrystal's excess over the perfect crystal, on the same k-points in the plane. The work of separation is the energy to part one boundary into two faces in the same repeat, so it has no plastic work and no larger reconstruction. The faces are as the cut leaves them, and may keep part of the boundary. r²SCAN relaxed the faces on a coarser mesh, and their energy is on the bicrystal's. The values in PBEsol and RPBE are single points on r²SCAN's structures, scaled evenly to each method's own bulk volume. The bicrystal's mesh has 72 k-points, a Gaussian smearing of 0.15 eV is extrapolated to none, and the smooth cutoff's middle is 450 eV in r²SCAN, 450 eV in PBEsol and 450 eV in RPBE. The search for lower electronic states was on for these energies.", "search": "Potentials only proposed the structures. 817 trials, many with annealing, varied the grains' slide and the boundary's number of atoms, in repeats of up to 2 coincidence cells. Most ran on the learned potential NEP89, and the learned potential PET-MAD ranked the best. The first two searches, which were independent, ended on the same energy. r²SCAN relaxed 5 candidates, and this is the lowest that ended soundly, or the simplest within 0.003 J/m² plus 0.7% of it. The cut is the weakest that the potential found among 84 flat and wavy ones, with the two weakest compared in r²SCAN.", "lab_check": "This sort missed its lab check, of clean boundaries in metals. The median of three of our higher-energy boundaries stood for a polycrystal. The energies were measured hot, and ours are at 0 K. Works of separation are unchecked.", "our_tests": "These are of samples from all our crystals. Of 62 boundaries searched again, about three times as long and from other seeds, 4 fell by 3 to 5% in energy and no other by over 1%. In 30, grains 1.7 times as thick changed the energy by 1.3% on average (at most 6.5%), and the excess volume by 0.03 Å (10% of its mean). Relaxing 13 again, with no symmetry and the program's own tolerances and test for saddles, left 12 within 0.5%, while one grain of the other transformed. On six, VASP's r²SCAN was within 3% of our DFT code's in the work of separation, and in the energy within 4%, or 0.003 J/m² for a twin of 0.02.", "doubts": ["Some of these results are doubtful; see the notes after them."], "geometry": {"disorientation_deg": 60.0, "lower_grain's_directions": {"x": "[1-10]", "y": "[11-5]"}, "r²SCAN_lattice_constants_A": [3.995, 3.995, 3.995], "in_series": ["the misorientation of the (111) twin, on other planes through [1-10], at 19.5° (the plane's inclination to (111))"]}, "boundary_energy_J_m2": {"r²SCAN": 0.239, "PBEsol": 0.198, "RPBE": 0.177}, "work_of_separation_J_m2": {"r²SCAN": 1.92, "PBEsol": 2.04, "RPBE": 1.56}, "agreement": "The methods agree on the sign of the boundary's energy, and span 26% of r²SCAN's value. The methods agree on the sign of the work of separation, and span 25% of r²SCAN's value.", "r²SCAN_plain_faces": {"about": "r²SCAN relaxed the perfect crystal's slab, 14 Å thick or more and in its smallest repeat, at the flat cut on this plane that the potential found weakest. Where the grains' planes differ, it's the mean of their two slabs. The work to those faces is the work of that cleaving less the boundary's energy.", "work_of_cleaving_the_perfect_crystal_J_m2": 2.16, "work_of_separation_to_those_faces_J_m2": 1.92}, "r²SCAN_form": {"about": "A bond joins atoms within 3.41 Å. An atom is disturbed if its nearest shells, of twelve or more atoms, lie, as a root mean square, over a tenth of the shortest bond from their places in either grain. A hole's radius is the distance from its middle to the nearest nucleus. Counts are for one boundary.", "excess_volume_A3_per_A2": 0.19, "repeat_in_coincidence_cells": 1, "repeat's_area_A2": 58.6, "the_boundary's_plane_is": "no mirror or glide plane", "disturbed_atoms_per_nm2": 22.2, "net_bonds_missing_per_nm2": 6.8, "bonds_cut_in_separation_per_nm2": 47.8, "shortest_distances_A": {"bicrystal": {"Al–Al": 2.72}, "bulk": {"Al–Al": 2.82}}, "roomiest_hole's_radius_A": {"bicrystal": 2.14, "bulk": 2.0}}, "r²SCAN_sites": {"about": "The 12 most disturbed of the boundary's unlike sites, and then the bulk's.", "columns": ["element", "height_over_the_boundary_A", "in_each_repeat", "bonds", "shortest_bond_A", "mean_bond_A", "voronoi_volume_A3"], "rows": [["Al", -1.09, 1, 12, 2.8, 2.83, 16.0], ["Al", -0.28, 1, 12, 2.8, 2.83, 16.0], ["Al", 0.54, 1, 12, 2.8, 2.83, 16.0], ["Al", 1.36, 1, 12, 2.79, 2.83, 16.0], ["Al", 2.19, 1, 12, 2.78, 2.82, 15.9], ["Al", -1.91, 1, 12, 2.79, 2.83, 15.9], ["Al", 1.14, 1, 11, 2.78, 2.88, 17.6], ["Al", -2.71, 1, 11, 2.75, 2.79, 16.1], ["Al", 0.34, 1, 11, 2.72, 2.82, 16.6], ["Al", -1.28, 1, 11, 2.81, 2.91, 18.3], ["Al", 3.0, 1, 11, 2.72, 2.8, 16.2], ["Al", -0.38, 1, 10, 2.75, 2.84, 17.9], ["Al", "bulk", null, 12, 2.82, 2.82, 15.9]]}, "r²SCAN_structure": {"about": "The relaxed bicrystal, in Cartesian Å. One boundary lies at z = 17.72, and the other at about 0.", "cell": [[2.825, 0.0, 0.0], [0.0, 20.757, 0.0], [1.412, -3.436, 35.448]], "atoms": ["Al 2.82 5.75 0.07", "Al 2.82 14.30 0.69", "Al 2.82 0.70 0.79", "Al 1.41 8.07 0.93", "Al 1.41 16.60 1.50", "Al 1.41 3.93 1.70", "Al 2.82 10.39 1.76", "Al 2.82 18.88 2.32", "Al 1.41 12.70 2.59", "Al 2.82 6.42 2.75", "Al 1.41 0.40 3.12", "Al 2.82 15.00 3.40", "Al 1.41 8.80 3.62", "Al 2.82 2.69 3.78", "Al 1.41 17.30 4.22", "Al 2.82 11.14 4.46", "Al 1.41 4.96 4.63", "Al 2.82 19.60 5.03", "Al 1.41 13.45 5.29", "Al 2.82 7.27 5.49", "Al 1.41 1.16 5.79", "Al 2.82 15.76 6.12", "Al 1.41 9.60 6.34", "Al 2.82 3.45 6.56", "Al 1.41 18.06 6.93", "Al 2.82 11.91 7.18", "Al 1.41 5.75 7.38", "Al 2.82 -0.38 7.72", "Al 1.41 14.22 8.02", "Al 2.82 8.06 8.22", "Al 1.41 1.93 8.50", "Al 2.82 16.53 8.84", "Al 1.41 10.38 9.07", "Al 2.82 4.23 9.29", "Al 1.41 18.83 9.64", "Al 2.82 12.69 9.91", "Al 1.41 6.53 10.12", "Al 2.82 0.38 10.42", "Al 1.41 15.01 10.76", "Al 2.82 8.84 10.95", "Al 1.41 2.69 11.21", "Al 2.82 17.31 11.58", "Al 1.41 11.16 11.80", "Al 2.82 5.00 12.02", "Al 1.41 -1.16 12.35", "Al 2.82 13.48 12.64", "Al 1.41 7.30 12.84", "Al 2.82 1.16 13.11", "Al 1.41 15.80 13.50", "Al 2.82 9.62 13.68", "Al 1.41 3.46 13.91", "Al 2.82 18.07 14.35", "Al 1.41 11.96 14.52", "Al 2.82 5.75 14.73", "Al 1.41 -0.40 15.01", "Al 2.82 14.34 15.39", "Al 1.41 8.06 15.55", "Al 2.82 1.88 15.81", "Al 2.82 10.37 16.37", "Al 1.41 16.83 16.44", "Al 1.41 4.15 16.63", "Al 1.41 12.69 17.21", "Al 2.82 -0.70 17.35", "Al 2.82 6.45 17.45", "Al 2.82 15.01 18.06", "Al 1.41 1.69 18.22", "Al 1.41 8.76 18.26", "Al 2.82 17.72 18.87", "Al 2.82 4.04 19.05", "Al 2.82 11.05 19.08", "Al 1.41 -0.65 19.78", "Al 1.41 6.37 19.88", "Al 1.41 13.33 19.91", "Al 2.82 1.70 20.64", "Al 2.82 8.68 20.70", "Al 2.82 15.60 20.72", "Al 1.41 17.88 21.42", "Al 1.41 4.03 21.48", "Al 1.41 10.99 21.53", "Al 2.82 -0.59 22.26", "Al 2.82 6.35 22.31", "Al 2.82 13.28 22.35", "Al 1.41 1.72 23.09", "Al 1.41 8.67 23.13", "Al 1.41 15.59 23.15", "Al 2.82 17.89 23.91", "Al 2.82 4.03 23.92", "Al 2.82 10.98 23.96", "Al 1.41 -0.57 24.73", "Al 1.41 6.35 24.74", "Al 1.41 13.29 24.78", "Al 2.82 1.72 25.54", "Al 2.82 8.66 25.57", "Al 2.82 15.59 25.59", "Al 1.41 4.04 26.36", "Al 1.41 17.89 26.38", "Al 1.41 10.97 26.40", "Al 2.82 6.35 27.18", "Al 2.82 -0.57 27.20", "Al 2.82 13.28 27.23", "Al 1.41 1.73 27.99", "Al 1.41 8.66 28.01", "Al 1.41 15.60 28.04", "Al 2.82 4.03 28.80", "Al 2.82 10.97 28.84", "Al 2.82 17.89 28.86", "Al 1.41 6.35 29.62", "Al 1.41 13.29 29.67", "Al 1.41 -0.57 29.67", "Al 2.82 1.73 30.43", "Al 2.82 8.65 30.45", "Al 2.82 15.60 30.50", "Al 1.41 4.04 31.23", "Al 1.41 10.97 31.28", "Al 1.41 -2.85 31.33", "Al 2.82 6.34 32.06", "Al 2.82 13.29 32.11", "Al 2.82 -0.56 32.16", "Al 1.41 1.72 32.86", "Al 1.41 8.64 32.88", "Al 1.41 15.62 32.94", "Al 2.82 3.99 33.67", "Al 2.82 10.95 33.71", "Al 2.82 -2.78 33.81", "Al 1.41 6.27 34.50", "Al 1.41 13.28 34.53", "Al 1.41 -0.40 34.72", "Al 2.82 8.56 35.32", "Al 2.82 15.63 35.37"]}, "notes_on_the_results": {"doubts": ["So small an energy is sensitive to the k-points. "]}, "run_times": ["search for the boundary's low forms, on the learned potential NEP89 (in LAMMPS) and the learned potential PET-MAD, 2 runs: 644 to 802 s each on 16 vCPUs (AMD EPYC).", "r²SCAN relaxation of the bulk, in our DFT code (1 atoms): 8 s on 16 vCPUs (AMD EPYC).", "r²SCAN relaxation of one form of the boundary, with single points of it and of the perfect crystal, in our DFT code, 5 runs (125 to 129 atoms): 186 to 885 s each on 16 vCPUs (AMD EPYC, AMD EPYC 9755, Intel Xeon).", "r²SCAN single points of the bicrystal and the perfect crystal, in our DFT code (129 atoms): 993 s on 32 vCPUs (AMD EPYC 9755).", "search for the weakest cut, on the learned potential PET-MAD (129 atoms): 112 s on 16 vCPUs (Intel Xeon).", "r²SCAN relaxation and single point of the cleaved cell, in our DFT code, 2 runs (129 atoms): 160 to 418 s each on 32 vCPUs (AMD EPYC, AMD EPYC 9755).", "PBEsol relaxation of the bulk, in our DFT code (1 atoms): 8 s on 16 vCPUs (AMD EPYC).", "PBEsol single points of the bicrystal and the perfect crystal, in our DFT code (129 atoms): 632 s on 16 vCPUs (AMD EPYC).", "PBEsol single point of the cleaved cell, in our DFT code (129 atoms): 232 s on 32 vCPUs (AMD EPYC 9755).", "RPBE relaxation of the bulk, in our DFT code (1 atoms): 9 s on 16 vCPUs (AMD EPYC).", "RPBE single points of the bicrystal and the perfect crystal, in our DFT code (129 atoms): 1,568 s on 16 vCPUs (Intel Xeon).", "RPBE single point of the cleaved cell, in our DFT code (129 atoms): 163 s on 32 vCPUs (AMD EPYC).", "search for the perfect crystal's weakest flat cut, on the learned potential PET-MAD (52 atoms): 24 s on 8 vCPUs (Intel Xeon).", "r²SCAN relaxation and single point of the cleaved cell, in our DFT code (52 atoms): 136 s on 16 vCPUs (Intel Xeon).", "r²SCAN relaxation and single point of the cleaved cell, in our DFT code (18 atoms): 140 s on 8 vCPUs (Intel Xeon)."]}